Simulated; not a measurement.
{"formula": "MnS2O6F2", "space_group": "P-3", "property": "magnetic ground state among collinear orders", "method": {"name": "r²SCAN+U+rVV10 (U = 1.7 eV on Mn)", "program": "dft", "known_error": "On oxides and halides with a U in our tests, it told rightly whether a magnet has a net moment or is an antiferromagnet in 158 of 184, missed measured ordered moments by 0.3 μB on average, and gave an order to 10 of 11 that really have none. Its competing phases and elements may have used one too. Put on one zero, their energies agreed within 0.13 meV per atom in nine of ten, but about one magnetic run in fifty ended in another state."}, "notes": ["The moments are spins alone, and a site's is that within a sphere whose radius is about 0.4 of its atom's shortest bond.", "In our tests on oxides of divalent Mn or Ni, the gap in r²SCAN with a U was mostly too narrow, by up to 1.8 eV.", "The nearest spins form triangles, whose three spins can't all be opposed. So a non-collinear order, which this search leaves out, may be lower."], "caution": "Some of these results are doubtful; see the notes after them.", "values": {"magnetic_order": "antiferromagnetic", "kind_of_order_is_decided_in_this_method": true, "net_moment_μB_per_formula_unit": 0.0, "site_moments_μB": {"Mn": [4.29, -4.29]}, "list_of_orders": [{"order": "the ground state's order (spins opposed in 2/3 of the Mn–Mn pairs at 5.10 Å and all at 6.68 Å)", "energy_meV_per_magnetic_atom": -0.6}, {"order": "spins opposed in 2/3 of the Mn–Mn pairs at 5.10 Å and none at 6.68 Å", "energy_meV_per_magnetic_atom": -0.6}, {"order": "spins opposed in none of the Mn–Mn pairs at 5.10 Å and all at 6.68 Å", "energy_meV_per_magnetic_atom": 0.0}, {"order": "parallel spins", "energy_meV_per_magnetic_atom": 0}]}, "structure": {"cell": {"a": 5.104, "c": 6.683}, "sites": [["Mn", "1a", 0, 0, 0], ["S", "2d", "1/3", "2/3", 0.2391], ["O", "6g", 0.0769, 0.3755, 0.188], ["F", "2d", "1/3", "2/3", 0.4723]], "relaxed_in": "r²SCAN+U+rVV10 (U = 1.7 eV on Mn)", "starting_structure": "a guess, made by putting other elements into another crystal's structure, and relaxing or resizing it with learned potentials"}, "ground_state": {"method": "r²SCAN+U+rVV10", "program": "dft", "energy_above_hull_meV_per_atom": 0}, "notes_on_the_results": {"notes": ["By their coarse meshes of k-points, the list's energies can be several meV off.", "The lowest orders that were compared lie within 1 meV per magnetic atom of each other, so in this method the crystal would order only below about 10 K, if at all, unless other pairs of spins couple more strongly.", "Spins are opposed in 2/3 of the Mn–Mn pairs at 5.10 Å and in all at 6.68 Å. The spins form alternating (011) layers, 3.7 Å apart.", "This is the lowest state found from four collinear starts. The list's distances and energies, per Mn, are from rougher runs with fewer k-points, on the structure relaxed from parallel spins. With the full k-points, and relaxed only where that promised a gain, this state lies 0.6 meV per Mn below parallel spins. Relaxing this order promised next to no gain, so its structure is the one to which the parallel start relaxed."]}}